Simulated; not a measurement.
{"material": "amorphous Ga₁O₁.₂₉N₀.₁₄ on 4H-SiC", "family": "amorphous insulators on GaN and silicon carbide", "design": {"channel": "4H-SiC", "host": "Ga", "guest": null, "share": 0.3, "nitrogen": 0.1}, "what": "one periodic stack of amorphous Ga₁O₁.₂₉N₀.₁₄ and 4H-SiC(0001), with two interfaces", "formula": "Ga48C120H24N8O72Si120", "method": "Quenched from the melt with the learned potential PET-MAD, and partly relaxed in r²SCAN with the channel's inner planes held. The barriers use this stack's line-up, HSE06 edges for the channel, and dielectric-dependent PBE0 edges for the vibrating glass. The channel is two mirrored halves, whose backs are capped with hydrogen and face each other across a gap.", "check_against_measurements": {"summary": "Barriers for holes were compared with 18 photoemission values from three groups, mostly of simple oxides on GaN. A change of insulator within one group's values was 0.63 eV off, against 1.03 eV for predicting no change, but among the metal oxides alone it was hardly better than predicting no change. Barriers for electrons failed the same check (1.6 eV off, no better than no change), and oxynitrides, the interface's own dipole and the other properties are unchecked.", "properties": {"barrier for holes": {"bar": "missed, with an error in a change of 0.63 eV, where 0.5 was allowed and predicting no change gives 1.03", "least_change_taken_as_resolved": "0.65 eV"}}, "failed": {"barrier for electrons": "an error in a change of 1.63 eV, against a bar of 0.50 and 1.60 for predicting no change"}}, "known_limit": "Against 12 measured cases on GaN and SiC, ten of this method's conduction edges were within about 0.8 eV, as often high as low. MgO's was about 3 eV too low, and that of an oxide of Al and Ti 1.5 eV too high. So a change in the barrier for electrons between insulators was no better than predicting none.", "caveats": ["By our own rule, a cell is partly crystallised if its cations' strongest Bragg peak is over half a perfect crystal's. Glassy ones have 0.15 to 0.4 of it, and some lie between.", "The hybrid's gaps of these glasses can miss those of real films by about 2 eV either way. Silica's is 9.9 eV against a measured 8.9 (Afanas'ev and Stesmans, 2000), and MgO's barriers on GaN are 2.3 eV for holes and 0.1 for electrons, against a measured 1.2 and 2.8 (Supardan and colleagues, 2019)."], "quench_ps": 13.8, "partly_crystallised": false, "strongest_bragg_peak_of_the_cations": 0.258, "barriers_ev": {"electrons": -0.645, "holes": 1.802}, "r2scan_gap_at_one_k_point_ev": 2.236, "largest_force_left_ev_angstrom": 0.064, "structure_from_learned_potential": {"lattice_angstrom": [[9.228, 5.328, 0.0], [-9.228, 5.328, 0.0], [0.0, 0.0, 46.493]], "sites_fractional": [["Si", 0.0004, 0.5014, 0.5895], ["Si", 0.1602, 0.8308, 0.591], ["Si", 0.0, 0.003, 0.5905], ["Si", 0.1659, 0.3387, 0.5877], ["Si", 0.3359, 0.6763, 0.5903], ["Si", 0.3297, 0.1684, 0.5874], ["Si", 0.4975, 0.5027, 0.5896], ["Si", 0.6664, 0.8387, 0.5889], ["Si", 0.5019, 0.0085, 0.5879], ["Si", 0.6657, 0.3367, 0.5901], ["Si", 0.8273, 0.6673, 0.5913], ["Si", 0.8369, 0.1694, 0.5905], ["C", 0.1667, 0.6697, 0.5762], ["C", 0.3289, 0.9989, 0.576], ["C", 0.1638, 0.1692, 0.5755], ["C", 0.3342, 0.506, 0.5761], ["C", 0.5014, 0.8402, 0.5757], ["C", 0.4995, 0.3369, 0.5758], ["C", 0.6644, 0.6688, 0.5767], ["C", 0.8341, 0.0018, 0.5758], ["C", 0.6703, 0.1734, 0.5761], ["C", 0.8316, 0.5034, 0.577], ["C", 0.9956, 0.8333, 0.5771], ["C", 0.9993, 0.3361, 0.5752], ["Si", 0.1668, 0.6674, 0.5357], ["Si", 0.3318, 0.9988, 0.5353], ["Si", 0.1654, 0.1666, 0.5351], ["Si", 0.3336, 0.5012, 0.5353], ["Si", 0.5002, 0.8344, 0.5352], ["Si", 0.5002, 0.3342, 0.5352], ["Si", 0.6667, 0.667, 0.5356], ["Si", 0.8336, 0.0003, 0.5355], ["Si", 0.6679, 0.1683, 0.5355], ["Si", 0.8329, 0.5008, 0.5359], ["Si", 0.9988, 0.8329, 0.536], ["Si", 0.9995, 0.3337, 0.5352], ["C", 0.1667, 0.5, 0.5219], ["C", 0.3333, 0.8333, 0.5219], ["C", 0.1667, 1.0, 0.5219], ["C", 0.3333, 0.3333, 0.5219], ["C", 0.5, 0.6667, 0.5219], ["C", 0.5, 0.1667, 0.5219], ["C", 0.6667, 0.5, 0.5219], ["C", 0.8333, 0.8333, 0.5219], ["C", 0.6667, 1.0, 0.5219], ["C", 0.8333, 0.3333, 0.5219], ["C", 0.0, 0.6667, 0.5219], ["C", 0.0, 0.1667, 0.5219], ["Si", 0.1667, 0.5, 0.4811], ["Si", 0.3333, 0.8333, 0.4811], ["Si", 0.1667, 1.0, 0.4811], ["Si", 0.3333, 0.3333, 0.4811], ["Si", 0.5, 0.6667, 0.4811], ["Si", 0.5, 0.1667, 0.4811], ["Si", 0.6667, 0.5, 0.4811], ["Si", 0.8333, 0.8333, 0.4811], ["Si", 0.6667, 1.0, 0.4811], ["Si", 0.8333, 0.3333, 0.4811], ["Si", 0.0, 0.6667, 0.4811], ["Si", 0.0, 0.1667, 0.4811], ["C", 0.1667, 0.6667, 0.4676], ["C", 0.3333, 0.0, 0.4676], ["C", 0.1667, 0.1667, 0.4676], ["C", 0.3333, 0.5, 0.4676], ["C", 0.5, 0.8333, 0.4676], ["C", 0.5, 0.3333, 0.4676], ["C", 0.6667, 0.6667, 0.4676], ["C", 0.8333, 0.0, 0.4676], ["C", 0.6667, 0.1667, 0.4676], ["C", 0.8333, 0.5, 0.4676], ["C", 0.0, 0.8333, 0.4676], ["C", 0.0, 0.3333, 0.4676], ["Si", 0.1667, 0.6667, 0.427], ["Si", 0.3333, 0.0, 0.427], ["Si", 0.1667, 0.1667, 0.427], ["Si", 0.3333, 0.5, 0.427], ["Si", 0.5, 0.8333, 0.427], ["Si", 0.5, 0.3333, 0.427], ["Si", 0.6667, 0.6667, 0.427], ["Si", 0.8333, 0.0, 0.427], ["Si", 0.6667, 0.1667, 0.427], ["Si", 0.8333, 0.5, 0.427], ["Si", 0.0, 0.8333, 0.427], ["Si", 0.0, 0.3333, 0.427], ["C", 1.0, 0.5, 0.4135], ["C", 0.1667, 0.8333, 0.4135], ["C", 0.0, 0.0, 0.4135], ["C", 0.1667, 0.3333, 0.4135], ["C", 0.3333, 0.6667, 0.4135], ["C", 0.3333, 0.1667, 0.4135], ["C", 0.5, 0.5, 0.4135], ["C", 0.6667, 0.8333, 0.4135], ["C", 0.5, 1.0, 0.4135], ["C", 0.6667, 0.3333, 0.4135], ["C", 0.8333, 0.6667, 0.4135], ["C", 0.8333, 0.1667, 0.4135], ["Si", 1.0, 0.5, 0.3728], ["Si", 0.1667, 0.8333, 0.3728], ["Si", 0.0, 0.0, 0.3728], ["Si", 0.1667, 0.3333, 0.3728], ["Si", 0.3333, 0.6667, 0.3728], ["Si", 0.3333, 0.1667, 0.3728], ["Si", 0.5, 0.5, 0.3728], ["Si", 0.6667, 0.8333, 0.3728], ["Si", 0.5, 1.0, 0.3728], ["Si", 0.6667, 0.3333, 0.3728], ["Si", 0.8333, 0.6667, 0.3728], ["Si", 0.8333, 0.1667, 0.3728], ["C", 0.1667, 0.6667, 0.3592], ["C", 0.3333, 0.0, 0.3592], ["C", 0.1667, 0.1667, 0.3592], ["C", 0.3333, 0.5, 0.3592], ["C", 0.5, 0.8333, 0.3592], ["C", 0.5, 0.3333, 0.3592], ["C", 0.6667, 0.6667, 0.3592], ["C", 0.8333, 0.0, 0.3592], ["C", 0.6667, 0.1667, 0.3592], ["C", 0.8333, 0.5, 0.3592], ["C", 0.0, 0.8333, 0.3592], ["C", 0.0, 0.3333, 0.3592], ["H", 0.1667, 0.6667, 0.3362], ["H", 0.3333, 0.0, 0.3362], ["H", 0.1667, 0.1667, 0.3362], ["H", 0.3333, 0.5, 0.3362], ["H", 0.5, 0.8333, 0.3362], ["H", 0.5, 0.3333, 0.3362], ["H", 0.6667, 0.6667, 0.3362], ["H", 0.8333, 0.0, 0.3362], ["H", 0.6667, 0.1667, 0.3362], ["H", 0.8333, 0.5, 0.3362], ["H", 0.0, 0.8333, 0.3362], ["H", 0.0, 0.3333, 0.3362], ["Si", 0.9977, 0.5, 0.9992], ["Si", 0.1725, 0.8344, 0.0015], ["Si", 0.9987, 0.0018, 0.0001], ["Si", 0.1735, 0.338, 0.9991], ["Si", 0.3357, 0.668, 0.0013], ["Si", 0.3314, 0.1644, 0.9992], ["Si", 0.5018, 0.5065, 0.9982], ["Si", 0.6651, 0.8388, 0.0021], ["Si", 0.5016, 0.0046, 0.0008], ["Si", 0.663, 0.3361, 0.0], ["Si", 0.8376, 0.6682, 0.9987], ["Si", 0.8388, 0.1713, 0.9997], ["C", 0.1667, 0.6659, 0.0136], ["C", 0.3344, 0.0019, 0.0144], ["C", 0.166, 0.1668, 0.0128], ["C", 0.3376, 0.5031, 0.0138], ["C", 0.4993, 0.8363, 0.015], ["C", 0.4961, 0.3355, 0.0126], ["C", 0.6707, 0.6704, 0.012], ["C", 0.8347, 0.0033, 0.0139], ["C", 0.6702, 0.1708, 0.0128], ["C", 0.8327, 0.5025, 0.0134], ["C", 0.0028, 0.8353, 0.0124], ["C", 0.0042, 0.3364, 0.0132], ["Si", 0.1666, 0.6661, 0.0542], ["Si", 0.3335, 0.0005, 0.0545], ["Si", 0.1665, 0.1667, 0.0538], ["Si", 0.3341, 0.5002, 0.0541], ["Si", 0.4996, 0.8338, 0.0548], ["Si", 0.4988, 0.3339, 0.0536], ["Si", 0.6672, 0.6664, 0.0537], ["Si", 0.834, 0.0012, 0.0545], ["Si", 0.6676, 0.1676, 0.0538], ["Si", 0.8332, 0.5006, 0.0539], ["Si", 0.0003, 0.8335, 0.054], ["Si", 0.0008, 0.334, 0.0538], ["C", 0.1667, 0.5, 0.0676], ["C", 0.3333, 0.8333, 0.0676], ["C", 0.1667, 1.0, 0.0676], ["C", 0.3333, 0.3333, 0.0676], ["C", 0.5, 0.6667, 0.0676], ["C", 0.5, 0.1667, 0.0676], ["C", 0.6667, 0.5, 0.0676], ["C", 0.8333, 0.8333, 0.0676], ["C", 0.6667, 1.0, 0.0676], ["C", 0.8333, 0.3333, 0.0676], ["C", 0.0, 0.6667, 0.0676], ["C", 0.0, 0.1667, 0.0676], ["Si", 0.1667, 0.5, 0.1083], ["Si", 0.3333, 0.8333, 0.1083], ["Si", 0.1667, 1.0, 0.1083], ["Si", 0.3333, 0.3333, 0.1083], ["Si", 0.5, 0.6667, 0.1083], ["Si", 0.5, 0.1667, 0.1083], ["Si", 0.6667, 0.5, 0.1083], ["Si", 0.8333, 0.8333, 0.1083], ["Si", 0.6667, 1.0, 0.1083], ["Si", 0.8333, 0.3333, 0.1083], ["Si", 0.0, 0.6667, 0.1083], ["Si", 0.0, 0.1667, 0.1083], ["C", 0.1667, 0.6667, 0.1219], ["C", 0.3333, 0.0, 0.1219], ["C", 0.1667, 0.1667, 0.1219], ["C", 0.3333, 0.5, 0.1219], ["C", 0.5, 0.8333, 0.1219], ["C", 0.5, 0.3333, 0.1219], ["C", 0.6667, 0.6667, 0.1219], ["C", 0.8333, 0.0, 0.1219], ["C", 0.6667, 0.1667, 0.1219], ["C", 0.8333, 0.5, 0.1219], ["C", 0.0, 0.8333, 0.1219], ["C", 0.0, 0.3333, 0.1219], ["Si", 0.1667, 0.6667, 0.1625], ["Si", 0.3333, 0.0, 0.1625], ["Si", 0.1667, 0.1667, 0.1625], ["Si", 0.3333, 0.5, 0.1625], ["Si", 0.5, 0.8333, 0.1625], ["Si", 0.5, 0.3333, 0.1625], ["Si", 0.6667, 0.6667, 0.1625], ["Si", 0.8333, 0.0, 0.1625], ["Si", 0.6667, 0.1667, 0.1625], ["Si", 0.8333, 0.5, 0.1625], ["Si", 0.0, 0.8333, 0.1625], ["Si", 0.0, 0.3333, 0.1625], ["C", 1.0, 0.5, 0.1759], ["C", 0.1667, 0.8333, 0.1759], ["C", 0.0, 0.0, 0.1759], ["C", 0.1667, 0.3333, 0.1759], ["C", 0.3333, 0.6667, 0.1759], ["C", 0.3333, 0.1667, 0.1759], ["C", 0.5, 0.5, 0.1759], ["C", 0.6667, 0.8333, 0.1759], ["C", 0.5, 1.0, 0.1759], ["C", 0.6667, 0.3333, 0.1759], ["C", 0.8333, 0.6667, 0.1759], ["C", 0.8333, 0.1667, 0.1759], ["Si", 1.0, 0.5, 0.2166], ["Si", 0.1667, 0.8333, 0.2166], ["Si", 0.0, 0.0, 0.2166], ["Si", 0.1667, 0.3333, 0.2166], ["Si", 0.3333, 0.6667, 0.2166], ["Si", 0.3333, 0.1667, 0.2166], ["Si", 0.5, 0.5, 0.2166], ["Si", 0.6667, 0.8333, 0.2166], ["Si", 0.5, 1.0, 0.2166], ["Si", 0.6667, 0.3333, 0.2166], ["Si", 0.8333, 0.6667, 0.2166], ["Si", 0.8333, 0.1667, 0.2166], ["C", 0.1667, 0.6667, 0.2302], ["C", 0.3333, 0.0, 0.2302], ["C", 0.1667, 0.1667, 0.2302], ["C", 0.3333, 0.5, 0.2302], ["C", 0.5, 0.8333, 0.2302], ["C", 0.5, 0.3333, 0.2302], ["C", 0.6667, 0.6667, 0.2302], ["C", 0.8333, 0.0, 0.2302], ["C", 0.6667, 0.1667, 0.2302], ["C", 0.8333, 0.5, 0.2302], ["C", 0.0, 0.8333, 0.2302], ["C", 0.0, 0.3333, 0.2302], ["H", 0.1667, 0.6667, 0.2532], ["H", 0.3333, 0.0, 0.2532], ["H", 0.1667, 0.1667, 0.2532], ["H", 0.3333, 0.5, 0.2532], ["H", 0.5, 0.8333, 0.2532], ["H", 0.5, 0.3333, 0.2532], ["H", 0.6667, 0.6667, 0.2532], ["H", 0.8333, 0.0, 0.2532], ["H", 0.6667, 0.1667, 0.2532], ["H", 0.8333, 0.5, 0.2532], ["H", 0.0, 0.8333, 0.2532], ["H", 0.0, 0.3333, 0.2532], ["Ga", 0.3375, 0.4237, 0.9375], ["Ga", 0.3591, 0.6651, 0.7855], ["O", 0.7316, 0.3174, 0.7113], ["O", 0.4923, 0.5053, 0.626], ["O", 0.0776, 0.8021, 0.8468], ["O", 0.4031, 0.0187, 0.7185], ["O", 0.7596, 0.2507, 0.8645], ["O", 0.3271, 0.2114, 0.8055], ["O", 0.5201, 0.3387, 0.8567], ["O", 0.4158, 0.5812, 0.9121], ["Ga", 0.0216, 0.8434, 0.9475], ["Ga", 0.3218, 0.1196, 0.9269], ["O", 0.6995, 0.6726, 0.7559], ["Ga", 0.7663, 0.9093, 0.8844], ["O", 0.0125, 0.9878, 0.811], ["O", 0.0366, 0.2682, 0.7725], ["Ga", 0.0847, 0.9297, 0.8762], ["O", 0.05, 0.3791, 0.9081], ["O", 0.6492, 0.3361, 0.626], ["O", 0.2654, 0.7054, 0.8632], ["O", 0.2855, 0.4858, 0.6797], ["Ga", 0.511, 0.2809, 0.8164], ["O", 0.8857, 0.8418, 0.8687], ["N", 0.1505, 0.1202, 0.8646], ["O", 0.9113, 0.956, 0.7462], ["O", 0.8338, 0.9273, 0.6796], ["O", 0.9239, 0.7002, 0.7956], ["Ga", 0.9194, 0.7869, 0.7602], ["O", 0.891, 0.5947, 0.7447], ["O", 0.6652, 0.8423, 0.6248], ["O", 0.3304, 0.0124, 0.6611], ["Ga", 0.3267, 0.5151, 0.6412], ["O", 0.1344, 0.8166, 0.6265], ["O", 0.5889, 0.1612, 0.8231], ["O", 0.1753, 0.2209, 0.7226], ["N", 0.984, 0.4917, 0.9626], ["O", 0.6517, 0.3468, 0.9656], ["Ga", 0.1946, 0.0278, 0.7966], ["O", 0.1767, 0.1937, 0.6676], ["N", 0.8128, 0.6613, 0.6311], ["Ga", 0.2707, 0.8962, 0.6922], ["Ga", 0.3378, 0.2432, 0.8737], ["O", 0.3002, 0.5491, 0.7491], ["O", 0.978, 0.5747, 0.68], ["O", 0.4905, 0.3246, 0.669], ["O", 0.3897, 0.8128, 0.7569], ["Ga", 0.0149, 0.118, 0.8391], ["O", 0.1364, 0.9362, 0.9158], ["O", 0.4257, 0.5522, 0.7999], ["Ga", 0.4026, 0.7165, 0.8858], ["O", 0.1711, 0.3512, 0.6232], ["O", 0.8243, 0.0806, 0.9071], ["O", 0.3265, 0.1651, 0.622], ["Ga", 0.3549, 0.8403, 0.9487], ["O", 0.2517, 0.7134, 0.6976], ["Ga", 0.5964, 0.1377, 0.7299], ["Ga", 0.6446, 0.8528, 0.8304], ["O", 0.5048, 0.5322, 0.9626], ["Ga", 0.8284, 0.8506, 0.6449], ["Ga", 0.6014, 0.5957, 0.721], ["Ga", 0.7891, 0.205, 0.8264], ["O", 0.9769, 0.9797, 0.9636], ["O", 0.4877, 0.8333, 0.8107], ["Ga", 0.9814, 0.6445, 0.643], ["O", 0.4305, 0.1261, 0.8952], ["O", 0.7405, 0.0672, 0.7936], ["N", 0.1829, 0.3448, 0.9628], ["Ga", 0.8296, 0.5095, 0.7823], ["Ga", 0.874, 0.2586, 0.7063], ["N", 0.3532, 0.6893, 0.627], ["Ga", 0.6132, 0.2705, 0.8824], ["Ga", 0.0936, 0.0233, 0.7257], ["O", 0.7198, 0.7432, 0.8171], ["O", 0.3363, 0.2899, 0.9128], ["O", 0.5092, 0.1108, 0.766], ["Ga", 0.8314, 0.5214, 0.708], ["O", 0.8538, 0.1676, 0.6246], ["O", 0.857, 0.1681, 0.9641], ["Ga", 0.6893, 0.9273, 0.6997], ["Ga", 0.6038, 0.5961, 0.7907], ["O", 0.3186, 0.149, 0.9645], ["O", 0.1788, 0.8334, 0.9649], ["Ga", 0.3764, 0.7042, 0.7239], ["Ga", 0.0163, 0.1952, 0.6468], ["Ga", 0.5266, 0.0117, 0.7971], ["O", 0.6398, 0.4427, 0.795], ["O", 0.5542, 0.9419, 0.6775], ["Ga", 0.1151, 0.5065, 0.687], ["O", 0.7619, 0.3693, 0.9103], ["N", 0.0025, 0.0069, 0.6282], ["Ga", 0.0546, 0.4065, 0.8011], ["O", 0.5822, 0.7959, 0.8681], ["O", 0.4576, 0.8375, 0.9182], ["Ga", 0.9111, 0.7983, 0.8286], ["O", 0.9787, 0.3067, 0.673], ["O", 0.6588, 0.8579, 0.9672], ["N", 0.1425, 0.9397, 0.7578], ["O", 0.9999, 0.2813, 0.8318], ["Ga", 0.2174, 0.763, 0.8309], ["O", 0.5569, 0.7403, 0.713], ["O", 0.7389, 0.8201, 0.921], ["O", 0.8696, 0.3817, 0.7996], ["Ga", 0.4803, 0.1762, 0.6445], ["Ga", 0.5049, 0.8626, 0.6428], ["Ga", 0.8172, 0.9976, 0.9434], ["Ga", 0.5489, 0.7213, 0.9376], ["Ga", 0.8138, 0.4603, 0.9456], ["O", 0.1782, 0.6045, 0.8032], ["Ga", 0.8562, 0.0858, 0.7623], ["O", 0.49, 0.0054, 0.9661], ["O", 0.5129, 0.0228, 0.6231], ["Ga", 0.6378, 0.4925, 0.6513], ["Ga", 0.168, 0.0304, 0.6513], ["Ga", 0.8715, 0.27, 0.8956], ["O", 0.8596, 0.6713, 0.9618], ["Ga", 0.0398, 0.3683, 0.9467], ["O", 0.4476, 0.419, 0.722], ["O", 0.1069, 0.9219, 0.6933], ["N", 0.7506, 0.0864, 0.7272], ["O", 0.8053, 0.0235, 0.8467], ["Ga", 0.32, 0.9426, 0.7555], ["O", 0.9995, 0.5045, 0.6242], ["O", 0.7183, 0.5871, 0.69], ["O", 0.2996, 0.923, 0.8046], ["Ga", 0.3265, 0.3231, 0.692], ["O", 0.3466, 0.6797, 0.9661], ["O", 0.0395, 0.4153, 0.723], ["Ga", 0.1641, 0.3624, 0.7425]]}, "structure_after_r2scan": {"lattice_angstrom": [[9.228, 5.328, 0.0], [-9.228, 5.328, 0.0], [0.0, 0.0, 46.493]], "sites_fractional": [["Si", 0.0005, 0.4976, 0.5894], ["Si", 0.1605, 0.8277, 0.5909], ["Si", 0.9993, 0.9987, 0.5902], ["Si", 0.166, 0.3348, 0.5878], ["Si", 0.3352, 0.6714, 0.5904], ["Si", 0.33, 0.1642, 0.5876], ["Si", 0.4977, 0.4988, 0.5896], ["Si", 0.6668, 0.8349, 0.5887], ["Si", 0.502, 0.004, 0.588], ["Si", 0.6655, 0.332, 0.5898], ["Si", 0.8279, 0.6623, 0.5912], ["Si", 0.8372, 0.1655, 0.5903], ["C", 0.1667, 0.6666, 0.5763], ["C", 0.3296, 0.9956, 0.576], ["C", 0.1643, 0.1661, 0.5756], ["C", 0.3341, 0.5023, 0.5761], ["C", 0.5011, 0.8361, 0.5758], ["C", 0.4992, 0.3332, 0.576], ["C", 0.6648, 0.6653, 0.5768], ["C", 0.8336, 0.9982, 0.5756], ["C", 0.6698, 0.1692, 0.5762], ["C", 0.8317, 0.4992, 0.5769], ["C", 0.996, 0.8298, 0.577], ["C", 0.9996, 0.3331, 0.5753], ["Si", 0.167, 0.667, 0.5357], ["Si", 0.3319, 0.9981, 0.5353], ["Si", 0.1655, 0.1661, 0.5351], ["Si", 0.3335, 0.5006, 0.5354], ["Si", 0.5001, 0.8338, 0.5352], ["Si", 0.5, 0.3336, 0.5353], ["Si", 0.6668, 0.6664, 0.5356], ["Si", 0.8336, 0.9997, 0.5354], ["Si", 0.6679, 0.1675, 0.5355], ["Si", 0.8329, 0.5, 0.5358], ["Si", 0.9988, 0.8322, 0.5358], ["Si", 0.9996, 0.3332, 0.5352], ["C", 0.1667, 0.5, 0.5219], ["C", 0.3333, 0.8333, 0.5219], ["C", 0.1667, 1.0, 0.5219], ["C", 0.3333, 0.3333, 0.5219], ["C", 0.5, 0.6667, 0.5219], ["C", 0.5, 0.1667, 0.5219], ["C", 0.6667, 0.5, 0.5219], ["C", 0.8333, 0.8333, 0.5219], ["C", 0.6667, 1.0, 0.5219], ["C", 0.8333, 0.3333, 0.5219], ["C", 0.0, 0.6667, 0.5219], ["C", 0.0, 0.1667, 0.5219], ["Si", 0.1667, 0.5, 0.4811], ["Si", 0.3333, 0.8333, 0.4811], ["Si", 0.1667, 1.0, 0.4811], ["Si", 0.3333, 0.3333, 0.4811], ["Si", 0.5, 0.6667, 0.4811], ["Si", 0.5, 0.1667, 0.4811], ["Si", 0.6667, 0.5, 0.4811], ["Si", 0.8333, 0.8333, 0.4811], ["Si", 0.6667, 1.0, 0.4811], ["Si", 0.8333, 0.3333, 0.4811], ["Si", 0.0, 0.6667, 0.4811], ["Si", 0.0, 0.1667, 0.4811], ["C", 0.1667, 0.6667, 0.4676], ["C", 0.3333, 0.0, 0.4676], ["C", 0.1667, 0.1667, 0.4676], ["C", 0.3333, 0.5, 0.4676], ["C", 0.5, 0.8333, 0.4676], ["C", 0.5, 0.3333, 0.4676], ["C", 0.6667, 0.6667, 0.4676], ["C", 0.8333, 0.0, 0.4676], ["C", 0.6667, 0.1667, 0.4676], ["C", 0.8333, 0.5, 0.4676], ["C", 0.0, 0.8333, 0.4676], ["C", 0.0, 0.3333, 0.4676], ["Si", 0.1667, 0.6667, 0.427], ["Si", 0.3333, 0.0, 0.427], ["Si", 0.1667, 0.1667, 0.427], ["Si", 0.3333, 0.5, 0.427], ["Si", 0.5, 0.8333, 0.427], ["Si", 0.5, 0.3333, 0.427], ["Si", 0.6667, 0.6667, 0.427], ["Si", 0.8333, 0.0, 0.427], ["Si", 0.6667, 0.1667, 0.427], ["Si", 0.8333, 0.5, 0.427], ["Si", 0.0, 0.8333, 0.427], ["Si", 0.0, 0.3333, 0.427], ["C", 1.0, 0.5, 0.4135], ["C", 0.1667, 0.8333, 0.4135], ["C", 0.0, 0.0, 0.4135], ["C", 0.1667, 0.3333, 0.4135], ["C", 0.3333, 0.6667, 0.4135], ["C", 0.3333, 0.1667, 0.4135], ["C", 0.5, 0.5, 0.4135], ["C", 0.6667, 0.8333, 0.4135], ["C", 0.5, 1.0, 0.4135], ["C", 0.6667, 0.3333, 0.4135], ["C", 0.8333, 0.6667, 0.4135], ["C", 0.8333, 0.1667, 0.4135], ["Si", 1.0, 0.5, 0.3728], ["Si", 0.1667, 0.8333, 0.3728], ["Si", 0.0, 0.0, 0.3728], ["Si", 0.1667, 0.3333, 0.3728], ["Si", 0.3333, 0.6667, 0.3728], ["Si", 0.3333, 0.1667, 0.3728], ["Si", 0.5, 0.5, 0.3728], ["Si", 0.6667, 0.8333, 0.3728], ["Si", 0.5, 1.0, 0.3728], ["Si", 0.6667, 0.3333, 0.3728], ["Si", 0.8333, 0.6667, 0.3728], ["Si", 0.8333, 0.1667, 0.3728], ["C", 0.1667, 0.6667, 0.3592], ["C", 0.3333, 0.0, 0.3592], ["C", 0.1667, 0.1667, 0.3592], ["C", 0.3333, 0.5, 0.3592], ["C", 0.5, 0.8333, 0.3592], ["C", 0.5, 0.3333, 0.3592], ["C", 0.6667, 0.6667, 0.3592], ["C", 0.8333, 0.0, 0.3592], ["C", 0.6667, 0.1667, 0.3592], ["C", 0.8333, 0.5, 0.3592], ["C", 0.0, 0.8333, 0.3592], ["C", 0.0, 0.3333, 0.3592], ["H", 0.1667, 0.6667, 0.3362], ["H", 0.3333, 0.0, 0.3362], ["H", 0.1667, 0.1667, 0.3362], ["H", 0.3333, 0.5, 0.3362], ["H", 0.5, 0.8333, 0.3362], ["H", 0.5, 0.3333, 0.3362], ["H", 0.6667, 0.6667, 0.3362], ["H", 0.8333, 0.0, 0.3362], ["H", 0.6667, 0.1667, 0.3362], ["H", 0.8333, 0.5, 0.3362], ["H", 0.0, 0.8333, 0.3362], ["H", 0.0, 0.3333, 0.3362], ["Si", 0.9964, 0.4965, 0.999], ["Si", 0.1724, 0.8317, 0.0013], ["Si", 0.9984, 0.9983, 0.0001], ["Si", 0.173, 0.3344, 0.9991], ["Si", 0.334, 0.6646, 0.0014], ["Si", 0.3308, 0.1615, 0.9993], ["Si", 0.5012, 0.5031, 0.9987], ["Si", 0.6638, 0.8353, 0.002], ["Si", 0.5004, 0.0016, 0.0004], ["Si", 0.6618, 0.3333, 1.0], ["Si", 0.8367, 0.6648, 0.9988], ["Si", 0.8376, 0.1673, 0.9994], ["C", 0.1653, 0.663, 0.0136], ["C", 0.3342, 0.9996, 0.0143], ["C", 0.1654, 0.1638, 0.0129], ["C", 0.3366, 0.5003, 0.0139], ["C", 0.4985, 0.8338, 0.0148], ["C", 0.4954, 0.3326, 0.0127], ["C", 0.67, 0.6679, 0.0121], ["C", 0.8339, 1.0, 0.0137], ["C", 0.6694, 0.1682, 0.0124], ["C", 0.8317, 0.4992, 0.0134], ["C", 0.0025, 0.8326, 0.0125], ["C", 0.0032, 0.3332, 0.013], ["Si", 0.1661, 0.6655, 0.0542], ["Si", 0.3335, 0.0, 0.0544], ["Si", 0.1663, 0.1661, 0.0538], ["Si", 0.3339, 0.4997, 0.0541], ["Si", 0.4994, 0.8334, 0.0547], ["Si", 0.4985, 0.3332, 0.0536], ["Si", 0.6671, 0.6661, 0.0537], ["Si", 0.8338, 0.0006, 0.0543], ["Si", 0.6674, 0.167, 0.0537], ["Si", 0.8331, 0.4999, 0.0539], ["Si", 0.0005, 0.8331, 0.054], ["Si", 0.0006, 0.3334, 0.0537], ["C", 0.1667, 0.5, 0.0676], ["C", 0.3333, 0.8333, 0.0676], ["C", 0.1667, 1.0, 0.0676], ["C", 0.3333, 0.3333, 0.0676], ["C", 0.5, 0.6667, 0.0676], ["C", 0.5, 0.1667, 0.0676], ["C", 0.6667, 0.5, 0.0676], ["C", 0.8333, 0.8333, 0.0676], ["C", 0.6667, 1.0, 0.0676], ["C", 0.8333, 0.3333, 0.0676], ["C", 0.0, 0.6667, 0.0676], ["C", 0.0, 0.1667, 0.0676], ["Si", 0.1667, 0.5, 0.1083], ["Si", 0.3333, 0.8333, 0.1083], ["Si", 0.1667, 1.0, 0.1083], ["Si", 0.3333, 0.3333, 0.1083], ["Si", 0.5, 0.6667, 0.1083], ["Si", 0.5, 0.1667, 0.1083], ["Si", 0.6667, 0.5, 0.1083], ["Si", 0.8333, 0.8333, 0.1083], ["Si", 0.6667, 1.0, 0.1083], ["Si", 0.8333, 0.3333, 0.1083], ["Si", 0.0, 0.6667, 0.1083], ["Si", 0.0, 0.1667, 0.1083], ["C", 0.1667, 0.6667, 0.1219], ["C", 0.3333, 0.0, 0.1219], ["C", 0.1667, 0.1667, 0.1219], ["C", 0.3333, 0.5, 0.1219], ["C", 0.5, 0.8333, 0.1219], ["C", 0.5, 0.3333, 0.1219], ["C", 0.6667, 0.6667, 0.1219], ["C", 0.8333, 0.0, 0.1219], ["C", 0.6667, 0.1667, 0.1219], ["C", 0.8333, 0.5, 0.1219], ["C", 0.0, 0.8333, 0.1219], ["C", 0.0, 0.3333, 0.1219], ["Si", 0.1667, 0.6667, 0.1625], ["Si", 0.3333, 0.0, 0.1625], ["Si", 0.1667, 0.1667, 0.1625], ["Si", 0.3333, 0.5, 0.1625], ["Si", 0.5, 0.8333, 0.1625], ["Si", 0.5, 0.3333, 0.1625], ["Si", 0.6667, 0.6667, 0.1625], ["Si", 0.8333, 0.0, 0.1625], ["Si", 0.6667, 0.1667, 0.1625], ["Si", 0.8333, 0.5, 0.1625], ["Si", 0.0, 0.8333, 0.1625], ["Si", 0.0, 0.3333, 0.1625], ["C", 1.0, 0.5, 0.1759], ["C", 0.1667, 0.8333, 0.1759], ["C", 0.0, 0.0, 0.1759], ["C", 0.1667, 0.3333, 0.1759], ["C", 0.3333, 0.6667, 0.1759], ["C", 0.3333, 0.1667, 0.1759], ["C", 0.5, 0.5, 0.1759], ["C", 0.6667, 0.8333, 0.1759], ["C", 0.5, 1.0, 0.1759], ["C", 0.6667, 0.3333, 0.1759], ["C", 0.8333, 0.6667, 0.1759], ["C", 0.8333, 0.1667, 0.1759], ["Si", 1.0, 0.5, 0.2166], ["Si", 0.1667, 0.8333, 0.2166], ["Si", 0.0, 0.0, 0.2166], ["Si", 0.1667, 0.3333, 0.2166], ["Si", 0.3333, 0.6667, 0.2166], ["Si", 0.3333, 0.1667, 0.2166], ["Si", 0.5, 0.5, 0.2166], ["Si", 0.6667, 0.8333, 0.2166], ["Si", 0.5, 1.0, 0.2166], ["Si", 0.6667, 0.3333, 0.2166], ["Si", 0.8333, 0.6667, 0.2166], ["Si", 0.8333, 0.1667, 0.2166], ["C", 0.1667, 0.6667, 0.2302], ["C", 0.3333, 0.0, 0.2302], ["C", 0.1667, 0.1667, 0.2302], ["C", 0.3333, 0.5, 0.2302], ["C", 0.5, 0.8333, 0.2302], ["C", 0.5, 0.3333, 0.2302], ["C", 0.6667, 0.6667, 0.2302], ["C", 0.8333, 0.0, 0.2302], ["C", 0.6667, 0.1667, 0.2302], ["C", 0.8333, 0.5, 0.2302], ["C", 0.0, 0.8333, 0.2302], ["C", 0.0, 0.3333, 0.2302], ["H", 0.1667, 0.6667, 0.2532], ["H", 0.3333, 0.0, 0.2532], ["H", 0.1667, 0.1667, 0.2532], ["H", 0.3333, 0.5, 0.2532], ["H", 0.5, 0.8333, 0.2532], ["H", 0.5, 0.3333, 0.2532], ["H", 0.6667, 0.6667, 0.2532], ["H", 0.8333, 0.0, 0.2532], ["H", 0.6667, 0.1667, 0.2532], ["H", 0.8333, 0.5, 0.2532], ["H", 0.0, 0.8333, 0.2532], ["H", 0.0, 0.3333, 0.2532], ["Ga", 0.3361, 0.4073, 0.9375], ["Ga", 0.3603, 0.6348, 0.7858], ["O", 0.7316, 0.2925, 0.7115], ["O", 0.4933, 0.4987, 0.6261], ["O", 0.0769, 0.7713, 0.8476], ["O", 0.4036, 0.9901, 0.7195], ["O", 0.7627, 0.2284, 0.8643], ["O", 0.3299, 0.1772, 0.8054], ["O", 0.5227, 0.3087, 0.8558], ["O", 0.4178, 0.5665, 0.9129], ["Ga", 0.019, 0.8336, 0.9478], ["Ga", 0.3192, 0.107, 0.9275], ["O", 0.7008, 0.6421, 0.7562], ["Ga", 0.7693, 0.8874, 0.885], ["O", 0.012, 0.9546, 0.8111], ["O", 0.0381, 0.2392, 0.7718], ["Ga", 0.087, 0.9042, 0.8764], ["O", 0.0511, 0.3663, 0.9081], ["O", 0.6494, 0.3287, 0.6258], ["O", 0.2698, 0.6817, 0.8631], ["O", 0.2852, 0.4693, 0.6795], ["Ga", 0.514, 0.2442, 0.8158], ["O", 0.8884, 0.8195, 0.8693], ["N", 0.1546, 0.0934, 0.8639], ["O", 0.9129, 0.926, 0.7464], ["O", 0.8318, 0.9022, 0.6801], ["O", 0.9246, 0.6685, 0.7959], ["Ga", 0.9239, 0.7566, 0.7603], ["O", 0.8935, 0.5658, 0.7448], ["O", 0.6666, 0.8363, 0.6247], ["O", 0.3341, 0.0047, 0.6627], ["Ga", 0.3275, 0.5073, 0.6413], ["O", 0.1342, 0.8141, 0.6268], ["O", 0.5896, 0.1229, 0.8231], ["O", 0.1738, 0.1918, 0.7223], ["N", 0.9807, 0.4818, 0.9622], ["O", 0.6483, 0.3435, 0.9655], ["Ga", 0.1938, 0.995, 0.7968], ["O", 0.1755, 0.1753, 0.6671], ["N", 0.8141, 0.6527, 0.6311], ["Ga", 0.2729, 0.8771, 0.6921], ["Ga", 0.3411, 0.218, 0.8734], ["O", 0.2952, 0.5234, 0.7496], ["O", 0.9774, 0.5561, 0.6799], ["O", 0.4908, 0.3127, 0.6688], ["O", 0.3957, 0.7869, 0.7578], ["Ga", 0.0163, 0.0875, 0.8388], ["O", 0.1366, 0.9235, 0.9162], ["O", 0.4283, 0.5217, 0.7996], ["Ga", 0.4052, 0.6983, 0.8868], ["O", 0.1722, 0.3439, 0.6233], ["O", 0.8295, 0.0632, 0.9067], ["O", 0.3266, 0.1534, 0.6222], ["Ga", 0.3588, 0.8329, 0.9484], ["O", 0.2505, 0.6924, 0.6985], ["Ga", 0.5972, 0.111, 0.7299], ["Ga", 0.6429, 0.8158, 0.8315], ["O", 0.5039, 0.5246, 0.9628], ["Ga", 0.8286, 0.8396, 0.6443], ["Ga", 0.6005, 0.5709, 0.7213], ["Ga", 0.7902, 0.1702, 0.827], ["O", 0.9769, 0.9732, 0.9636], ["O", 0.4905, 0.8023, 0.811], ["Ga", 0.9817, 0.6363, 0.6436], ["O", 0.4298, 0.109, 0.8962], ["O", 0.7447, 0.0365, 0.7927], ["N", 0.1826, 0.3381, 0.9627], ["Ga", 0.8317, 0.4784, 0.7822], ["Ga", 0.8748, 0.2347, 0.7063], ["N", 0.3528, 0.6811, 0.6273], ["Ga", 0.6149, 0.2459, 0.8823], ["Ga", 0.0936, 0.995, 0.7255], ["O", 0.7188, 0.7063, 0.8186], ["O", 0.3335, 0.2748, 0.9119], ["O", 0.5122, 0.0822, 0.7666], ["Ga", 0.8303, 0.4967, 0.7078], ["O", 0.8557, 0.161, 0.6243], ["O", 0.8569, 0.1611, 0.9636], ["Ga", 0.6871, 0.9023, 0.6997], ["Ga", 0.6062, 0.5633, 0.791], ["O", 0.3184, 0.1477, 0.9646], ["O", 0.1792, 0.8289, 0.9649], ["Ga", 0.3747, 0.6778, 0.7242], ["Ga", 0.0185, 0.1831, 0.6458], ["Ga", 0.5386, 0.9797, 0.7956], ["O", 0.6418, 0.4094, 0.795], ["O", 0.5548, 0.9226, 0.6779], ["Ga", 0.1132, 0.4864, 0.6871], ["O", 0.7602, 0.3457, 0.9103], ["N", 0.0013, 0.9982, 0.628], ["Ga", 0.0542, 0.3744, 0.8006], ["O", 0.5847, 0.769, 0.8692], ["O", 0.46, 0.8253, 0.918], ["Ga", 0.9117, 0.7661, 0.8292], ["O", 0.9781, 0.2881, 0.6729], ["O", 0.657, 0.8517, 0.9669], ["N", 0.1429, 0.9097, 0.7576], ["O", 0.0012, 0.2497, 0.8314], ["Ga", 0.2157, 0.7321, 0.8308], ["O", 0.5568, 0.717, 0.7138], ["O", 0.7428, 0.8041, 0.922], ["O", 0.87, 0.3494, 0.7994], ["Ga", 0.481, 0.1646, 0.6444], ["Ga", 0.5065, 0.8534, 0.6424], ["Ga", 0.8183, 0.9873, 0.9437], ["Ga", 0.5528, 0.7047, 0.9385], ["Ga", 0.81, 0.4428, 0.9451], ["O", 0.1798, 0.5719, 0.8041], ["Ga", 0.8594, 0.0573, 0.7613], ["O", 0.4884, 0.0001, 0.9656], ["O", 0.5132, 0.0149, 0.6235], ["Ga", 0.6382, 0.4799, 0.6505], ["Ga", 0.1687, 0.0137, 0.65], ["Ga", 0.8742, 0.2515, 0.8956], ["O", 0.8594, 0.6656, 0.9623], ["Ga", 0.0384, 0.3588, 0.9467], ["O", 0.4387, 0.3992, 0.7221], ["O", 0.1057, 0.8958, 0.6932], ["N", 0.7526, 0.0619, 0.727], ["O", 0.8039, 0.9945, 0.846], ["Ga", 0.321, 0.9128, 0.7565], ["O", 0.0017, 0.5004, 0.6241], ["O", 0.7172, 0.5636, 0.6907], ["O", 0.2943, 0.8873, 0.804], ["Ga", 0.3256, 0.3033, 0.6911], ["O", 0.3428, 0.6723, 0.9662], ["O", 0.0409, 0.39, 0.7228], ["Ga", 0.1664, 0.3358, 0.7418]]}, "definitions": "The barrier for holes is the channel's valence edge less the insulator's, and that for electrons is the insulator's conduction edge less the channel's. By our own rule, the glass's valence edge passes over one filled level for every 20 anions, which in oxides usually puts it 0.2 to 0.7 eV under the highest, and with nitrogen can put it further. Its conduction edge passes over up to as many empty levels that are spread over fewer than ten atoms.", "run_times": ["r²SCAN and HSE06 on the channel's crystal (8 atoms): 8 s on 16 vCPUs (Intel Xeon).", "melt, quench and vibrations of the glass with PET-MAD, 6 runs (124 atoms): 2,705 to 3,780 s each on 4 vCPUs (AMD EPYC).", "r²SCAN relaxation of the glass in the DFT code, 6 runs (124 atoms): 162 to 2,187 s each on 16 vCPUs (AMD EPYC, Intel Xeon).", "levels of the glass in the DFT code, once with HSE06 and twice with dielectric-dependent PBE0, 6 runs (124 atoms): 413 to 1,172 s each on 16 vCPUs (AMD EPYC, Intel Xeon).", "melt and quench of the insulator on the channel with PET-MAD, 10 runs (296 atoms): 1,343 to 1,649 s each on 16 vCPUs (AMD EPYC).", "r²SCAN relaxation of the stack in the DFT code, 10 runs (392 atoms): 170 to 544 s each on 16 vCPUs (Intel Xeon)."]}